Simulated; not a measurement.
{"formula": "AgCu2PS4", "space_group": "Pmn2_1", "property": "point defect", "of": {"defect": "interstitial S"}, "method": {"name": "HSE06 supercell at one k-point, with the atoms held where r²SCAN left them after a search in PBEsol, and corrected for its size", "program": "VASP 6.6.1, with our DFT code for the band gap and the permittivities, and pydefect 0.10.1 for the correction", "known_error": "This sort of defect wasn't checked systematically, but donors' levels deeper than 0.1 eV were 0.3 eV from measured ones on average, and anion vacancies' 0.5 eV."}, "notes": ["Charges from +2 to −2 were calculated, in a supercell of 64 atoms whose images lie 11.6 Å apart. There, at one mean-value k-point, away from Γ, VASP relaxed 18 defect structures with PBEsol, and then, with r²SCAN, the best at each charge that the defect held. A relaxation stops, often at its first step in the second functional, once it is predicted to gain under 4 meV more in the first or 8 meV in the second, and that gain is counted. One that runs out of steps may have up to 50 meV left. The size correction (after Kumagai and Oba) uses a static permittivity of 9.3 to 9.8 by axis.", "Each charge's spin was chosen in PBEsol, at a k-point that splits degenerate levels, so a higher one may be the true one. Only its likeliest places were calculated, so a lower one may have been missed. Only the nearest neighbours are listed, so longer bonds may be left out.", "The remaining notes are on the crystal's structure and ground state.", "r²SCAN puts Cu's and Ag's filled d levels too high, so such a compound's gap is typically 0.6 to 1.1 eV too narrow, and can close."], "caution": "Some of these results are doubtful; see the notes after them.", "values": {"host_band_gap_eV": 2.42, "stable_charges": [1, 0, -2], "transition_levels": [{"charges": "+1/0", "above_valence_band_eV": 0.35, "below_conduction_band_eV": 2.07}, {"charges": "0/-2", "above_valence_band_eV": 2.01, "below_conduction_band_eV": 0.41}]}, "structure": {"cell": {"a": 7.634, "b": 6.267, "c": 6.176}, "sites": [["Ag", "2a", 0, 0.1481, 0], ["Cu", "4b", 0.2486, 0.3189, 0.501], ["P", "2a", 0, 0.813, 0.5087], ["S", "2a", 0, 0.1344, 0.5936], ["S", "2a", 0, 0.7789, 0.1741], ["S", "4b", 0.2204, 0.6624, 0.6334]], "relaxed_in": "r²SCAN", "starting_structure": "a calculated one from the Materials Project"}, "ground_state": {"method": "r²SCAN", "program": "our DFT code", "energy_above_hull_meV_per_atom": 0, "magnetic_order": "none"}, "notes_on_the_results": {"notes": ["VASP then ran HSE06 on five of the defect's structures and on the perfect cell, with the atoms held. Those are the states that were stable in r²SCAN or might become so, and the hybrid hasn't tested any other charge. The valence-band top is the perfect cell's highest level, moved by r²SCAN's step from its k-point to the true top, and the gap of 2.4 eV is HSE06's by our DFT code.", "As the Fermi level rises through the gap, the defect's charge goes from +1 to 0, then −2. (+1/0) lies 0.35 eV above the valence-band top and 2.07 eV below the conduction-band bottom. (0/−2) lies 2.01 eV above the valence-band top and 0.41 eV below the conduction-band bottom. It takes more than one electron at once (negative U), and there the charge −1 lies 0.37 eV higher.", "Counting from the valence-band top, the study from r²SCAN's energies, in the same gap, has (+1/0) at 0.65 eV; (0/−2) at 1.93 eV.", "At a charge of −2, it has 1 P at 2.18 Å, 2 Cu at 2.29 to 2.39 Å and 1 Ag at 2.38 Å, and one Ag atom has moved 1.4 Å off its site. At a charge of 0, it has 1 S at 1.98 Å and 1 Cu at 2.32 Å, and one S atom has moved 1.0 Å away from it. At a charge of +1, with one unpaired electron and 62% of the atoms' spin on two S and one Cu, it has 1 S at 1.96 Å and 1 Cu at 2.32 Å, and one S atom has moved 0.8 Å away from it.", "HSE06 often makes so wide a gap too narrow, by a few tenths of an eV or, in the widest, by over 2 eV, so levels may lie further from one edge or both than is given, and one just inside the true gap may be missed."]}, "run_times": {"this_property": ["Our DFT code, r²SCAN single point (16 atoms, 36 k-points): 14 s on 4 vCPUs (AMD EPYC).", "Our DFT code, HSE06 single point with band energies (16 atoms, 36 k-points, bands at 4 k-points): 96 s on 16 vCPUs (AMD EPYC).", "Our DFT code, r²SCAN single point with band energies (16 atoms, 64 k-points, bands at 4 k-points): 18 s on 4 vCPUs (AMD EPYC).", "Our DFT code, r²SCAN DFPT Γ-point phonons, permittivity and Born charges with their ground state (16 atoms, 54 k-points, 54-point k-mesh for the density and further k-points of its own for the field's response): 81 s on 16 vCPUs (AMD EPYC).", "pydefect, finite-size charge corrections, 26 runs: 2 to 3 s each on 4 vCPUs, summing to 54 s.", "Its runs, timed or not, include those on the perfect crystal, and the semilocal search for the defect's structures."]}}